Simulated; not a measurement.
{"stack_from_the_bottom_up": "Ru(0001) | Zr-terminated Zr4Al3(10-10)", "subject": "The electrical resistance and the adhesion of a clean, sharp join of two conductors, as at the floor of a via in a chip's wiring.", "series": ["Sharp joins with Ru(0001) (what changes is the other conductor, and with it the match of the lattices)", "Sharp joins with Zr-terminated Zr4Al3(10-10) (what changes is the other conductor, and with it the match of the lattices)"], "method": {"structure": "Plane-wave PAW r²SCAN in our DFT code, at 0 K, with a smooth cutoff centred on 450 eV and no spin–orbit coupling. The slab has 121 atoms and 88 Å², with vacuum beyond it and a dipole correction. Its crystals share one plane lattice, at which each bulk was relaxed along the normal. Each lead's outer planes keep that bulk's spacing, and the upper ones move as one block. The rest was relaxed with 10 k-points in the plane and 0.2 eV of Gaussian smearing, with spin. The candidate forms were ranked without spin, and only the lowest few were tried with it.", "search": "The learned potentials PET-MAD-XS and PET-MAD proposed forms, in 990 relaxations and short anneals. Those varied each crystal's translation and twin, and the number of each lead's atoms at its face (by whole formula units), which come from or go to its bulk. The first, independent searches ended 0.00 and 0.23 J/m² over PET-MAD's lowest, and others went on from their forms, so a lower one may well exist. r²SCAN relaxed 4 forms, and the lowest that kept both leads' crystals whole is given. The faces, their terminations and orientation, and the repeat were chosen, and not searched. The interfaces were kept sharp, so mixing and reaction weren't tried.", "resistance": "Landauer transmission at zero bias between two semi-infinite perfect crystals, from plane-wave PAW DFT in our DFT code, in r²SCAN, PBEsol and LAK (the meta-GGA of Lebeda, Aschebrock and Kümmel), all on one structure. The junction's potential comes from a slab of 245 atoms, with about 15 Å or more of each crystal, k-points that span 38 Å or more, a Gaussian smearing of 0.1 eV and no search for lower electronic states. Each crystal's potential comes from a bulk run of its own. The plane waves fade out smoothly around 450 eV in r²SCAN, 360 eV in PBEsol and 570 eV in LAK. The conductance per area, G, is averaged over the electrons' energies at 300 K, with the atoms at rest, and is summed over 56 inequivalent k-points in r²SCAN, on a fixed mesh of 18×6. With G₁ and G₂ the perfect crystals' ballistic conductances, the specific resistance is 1/G − (1/G₁ + 1/G₂)/2, a formula that takes the arriving electrons' directions to be randomised. 1 fΩ m² is 10⁻¹⁵ Ω m².", "adhesion": "The work of adhesion parts two materials. A bare lead is left with a perfect, pure face, for which any atoms come from or go to its bulk. Each half keeps the stack's plane lattice, and was shaken and relaxed by r²SCAN, with no search for reconstructions. The energies are single points with 22 k-points and 0.15 eV of smearing, extrapolated to none, each with a search for lower electronic states, which tries other magnetic orders in r²SCAN only. PBEsol and RPBE use r²SCAN's structures, scaled evenly to their own mean volume of the two leads."}, "checks_and_errors": {"resistance": "This method missed its lab check. On sharp joins of 27 pairs of elemental metals, the main method differed from the resistances measured in cold, mostly sputtered multilayers by a factor of 1.8 on average, with 16 too high, and several off by over threefold. A magnet counted by a quarter of the sum of its two spins' resistances. Without the 4 pairs that mix most in those samples the mean factor was 1.6. Where two pairs' measurements differ by over 75%, it ordered them rightly 83% of the time. Through a layer of h-BN it was many orders of magnitude under the one measurement, whose transferred sheet may not have been in clean contact. We found no usable measurement for a conducting liner, a residue or a compound's join. As a second code, SIESTA with TBtrans repeated 88 of our smaller junctions in PBEsol, on the same structures and by the same formula. Of those, 53 had a liner or residue, and 81 were drawn at random. It gave no result on 2 more. It hadn't finished 2 more. Our DFT code's whole resistance differed from SIESTA's by a median 1.9%, and by at most 17%.", "adhesion": "Works of adhesion missed our lab check, on 12 similar pairs, nearly all with Cu. Clean cells at 0 K differed from the measurements, most of which were made hot, by 99% of their size on average (10 too high).", "our_tests_of_these_stacks": "In 12 stacks, longer leads with refined k-points moved the resistance by under 4%, but by 9% through graphene. In eight, denser k-points moved the work by under 1%. Relaxing 4 Å more of each lead moved the work by up to 3%, and the resistance by up to 4% in six joins and by 5, 9 and 21% through three crystalline films. In 12 joins drawn at random, a search of twice the effort from another seed found a form over 0.01 J/m² lower once, by 0.02 J/m². Another orientation can change both values far more. ", "limits": "A real join is often rough, mixed or contaminated. A small repeat has no widely spaced misfit dislocations, and fixes the crystals' orientation and strain."}, "layers_in_r²SCAN": {"lower Ru": {"crystal": "hcp", "surface_cells": 14, "principal_strains_in_the_plane_percent": [1.9, -2.3], "strain_along_the_normal_percent": 0.1}, "upper Zr4Al3": {"crystal": "space group P6/mmm", "surface_cells": 3, "principal_strains_in_the_plane_percent": [2.3, -1.8], "strain_along_the_normal_percent": -0.1, "least_angle_between_its_closest_rows_and_those_of_the_crystal_below_deg": 0}, "atoms_added_to_the_lower_and_the_upper_lead's_perfect_face": [-3, 0]}, "resistance": {"by_method": {"r²SCAN": {"specific_resistance_fOhm_m2": 3.19, "conductance_per_fOhm_m2": 0.2012, "perfect_crystal's_ballistic_conductance_per_fOhm_m2": {"lower Ru": 1.68, "upper Zr4Al3": 0.338}, "percent_of_channels_reflected": {"lower Ru": 88.0, "upper Zr4Al3": 40.5}, "percent_that_must_reflect_for_want_of_a_channel_at_the_same_wavevector_of_this_cell": {"lower Ru": 80.0, "upper Zr4Al3": 0.0}, "change_in_the_resistance_on_every_other_k_point_percent": 1.7}, "PBEsol": {"specific_resistance_fOhm_m2": 3.12, "conductance_per_fOhm_m2": 0.2092, "perfect_crystal's_ballistic_conductance_per_fOhm_m2": {"lower Ru": 1.67, "upper Zr4Al3": 0.368}, "percent_of_channels_reflected": {"lower Ru": 87.5, "upper Zr4Al3": 43.2}, "percent_that_must_reflect_for_want_of_a_channel_at_the_same_wavevector_of_this_cell": {"lower Ru": 78.0, "upper Zr4Al3": 0.0}, "change_in_the_resistance_on_every_other_k_point_percent": 1.6}, "LAK": {"specific_resistance_fOhm_m2": 3.27, "conductance_per_fOhm_m2": 0.193, "perfect_crystal's_ballistic_conductance_per_fOhm_m2": {"lower Ru": 1.69, "upper Zr4Al3": 0.31}, "percent_of_channels_reflected": {"lower Ru": 88.6, "upper Zr4Al3": 37.7}, "percent_that_must_reflect_for_want_of_a_channel_at_the_same_wavevector_of_this_cell": {"lower Ru": 82.0, "upper Zr4Al3": 1.0}, "change_in_the_resistance_on_every_other_k_point_percent": 1.9}}, "range_across_methods_as_percent_of_their_mean": 4.6, "what_it_adds_to_a_via_of_10_by_10_nm_in_r²SCAN_ohm": 31.9, "specific_resistance_if_the_join_scattered_every_electron_at_random_from_r²SCAN's_leads_fOhm_m2": 1.78}, "adhesion": {"lower Ru | upper Zr4Al3": {"work_of_adhesion_J_m2": {"r²SCAN": 4.57, "PBEsol": 4.72, "RPBE": 3.93}, "work_functions_of_the_parted_faces_in_r²SCAN_eV": {"lower half": 4.98, "upper half": 3.42}}}, "with_copper_for_comparison": {"Cu(111) | Ru(0001)": {"specific_resistance_fOhm_m2": {"r²SCAN": 1.05, "PBEsol": 1.06, "LAK": 1.04}, "work_of_adhesion_J_m2": {"r²SCAN": 3.33, "PBEsol": 3.56, "RPBE": 2.57}}, "Cu(111) | Zr-terminated Zr4Al3(10-10)": {"specific_resistance_fOhm_m2": {"r²SCAN": 2.58, "PBEsol": 2.5, "LAK": 2.74}, "work_of_adhesion_J_m2": {"r²SCAN": 2.89, "PBEsol": 3.02, "RPBE": 2.31}}}, "bonds_and_charges_in_r²SCAN": {"lower Ru | upper Zr4Al3": {"spacing_of_the_two_first_layers_A": 0.69, "their_ranges_of_heights_A": [0.28, 0.1], "pairs_of_the_two_materials": {"Ru-Al": {"shortest_A": 2.42, "within_3.19_A": {"per_nm2": 20.4, "mean_A": 2.6}}, "Ru-Zr": {"shortest_A": 2.66, "within_3.48_A": {"per_nm2": 39.7, "mean_A": 2.95}}}, "atoms_at_the_interface": {"lower Ru": {"Ru": {"atoms": 11, "mean_hirshfeld_moment_muB": 0.0}}, "upper Zr4Al3": {"Zr": {"atoms": 3, "mean_hirshfeld_moment_muB": 0.0}}}}, "the leads' deeper relaxed planes": {"lower Ru": {"Ru": {"atoms": 28, "mean_hirshfeld_moment_muB": 0.0}}, "upper Zr4Al3": {"Zr": {"atoms": 12, "mean_hirshfeld_moment_muB": 0.01}, "Al": {"atoms": 9, "mean_hirshfeld_moment_muB": 0.0}}}}, "notes": ["r²SCAN found moments of up to 0.7 μB in the stack and 0.7 μB in the upper half, counting the slab's far faces.", "RPBE found moments of up to 0.3 μB in the stack and 0.4 μB in the upper half, counting the slab's far faces."], "structure": {"about": "The relaxed slab. Its first 28 atoms and its next 24 are perfect crystal, which the lower and the upper lead continue.", "cell_A": [[5.3952, 0.0, 0.0], [0.6761, 16.3613, 0.0], [0.0, 0.0, 34.0]], "atoms_A": [["Ru", 0.008, 0.001, 8.634], ["Ru", 3.958, 2.338, 8.634], ["Ru", 2.513, 4.675, 8.634], ["Ru", 1.068, 7.013, 8.634], ["Ru", 5.018, 9.35, 8.634], ["Ru", 3.574, 11.687, 8.634], ["Ru", 2.129, 14.024, 8.634], ["Ru", 2.705, 0.001, 8.634], ["Ru", 1.26, 2.338, 8.634], ["Ru", 5.211, 4.675, 8.634], ["Ru", 3.766, 7.013, 8.634], ["Ru", 2.321, 9.35, 8.634], ["Ru", 0.876, 11.687, 8.634], ["Ru", 4.826, 14.024, 8.634], ["Ru", 2.049, 15.582, 6.5], ["Ru", 5.323, 1.558, 6.5], ["Ru", 3.879, 3.895, 6.5], ["Ru", 2.434, 6.232, 6.5], ["Ru", 0.989, 8.57, 6.5], ["Ru", 4.939, 10.907, 6.5], ["Ru", 3.494, 13.244, 6.5], ["Ru", 4.747, 15.582, 6.5], ["Ru", 2.626, 1.558, 6.5], ["Ru", 1.181, 3.895, 6.5], ["Ru", 5.131, 6.232, 6.5], ["Ru", 3.686, 8.57, 6.5], ["Ru", 2.241, 10.907, 6.5], ["Ru", 0.797, 13.244, 6.5], ["Zr", 5.575, 6.479, 22.499], ["Zr", 5.8, 11.933, 22.499], ["Zr", 5.349, 1.025, 22.499], ["Zr", 4.169, 3.74, 24.068], ["Zr", 4.394, 9.194, 24.068], ["Zr", 4.62, 14.648, 24.068], ["Zr", 1.36, 3.764, 24.068], ["Zr", 1.585, 9.218, 24.068], ["Zr", 1.811, 14.672, 24.068], ["Al", 2.877, 6.479, 24.068], ["Al", 3.103, 11.933, 24.068], ["Al", 2.652, 1.025, 24.068], ["Zr", 5.575, 6.479, 25.638], ["Zr", 5.8, 11.933, 25.638], ["Zr", 5.349, 1.025, 25.638], ["Al", 2.821, 5.116, 26.423], ["Al", 3.046, 10.569, 26.423], ["Al", 3.272, 16.023, 26.423], ["Al", 2.934, 7.842, 26.423], ["Al", 3.159, 13.296, 26.423], ["Al", 2.708, 2.389, 26.423], ["Zr", 5.688, 9.206, 27.208], ["Zr", 5.913, 14.66, 27.208], ["Zr", 5.462, 3.752, 27.208], ["Ru", 2.016, 15.543, 14.985], ["Ru", 3.915, 3.87, 15.111], ["Ru", 2.474, 6.232, 14.911], ["Ru", 1.015, 8.575, 15.048], ["Ru", 4.933, 10.855, 15.008], ["Ru", 0.73, 13.286, 14.932], ["Ru", 4.726, 15.551, 14.984], ["Ru", 2.631, 1.504, 14.883], ["Ru", 1.251, 3.836, 15.166], ["Ru", 3.656, 8.676, 14.987], ["Ru", 2.137, 10.904, 14.919], ["Ru", 0.013, 0.002, 12.861], ["Ru", 4.004, 2.343, 12.895], ["Ru", 2.543, 4.646, 12.934], ["Ru", 1.035, 7.018, 12.879], ["Ru", 5.042, 9.322, 12.89], ["Ru", 3.558, 11.716, 12.893], ["Ru", 2.134, 14.006, 12.855], ["Ru", 3.378, 16.33, 12.878], ["Ru", 1.213, 2.351, 12.912], ["Ru", 5.256, 4.67, 13.001], ["Ru", 3.793, 7.031, 12.882], ["Ru", 2.322, 9.335, 12.858], ["Ru", 0.833, 11.707, 12.876], ["Ru", 4.79, 14.017, 12.851], ["Ru", 2.047, 15.58, 10.75], ["Ru", 5.327, 1.559, 10.777], ["Ru", 3.885, 3.897, 10.777], ["Ru", 2.439, 6.222, 10.771], ["Ru", 0.99, 8.559, 10.755], ["Ru", 4.928, 10.9, 10.763], ["Ru", 3.491, 13.235, 10.756], ["Ru", 4.742, 15.584, 10.747], ["Ru", 2.623, 1.563, 10.768], ["Ru", 1.191, 3.897, 10.782], ["Ru", 5.136, 6.207, 10.793], ["Ru", 3.691, 8.567, 10.749], ["Ru", 2.233, 10.907, 10.761], ["Ru", 0.786, 13.245, 10.738], ["Zr", 5.333, 1.402, 15.704], ["Zr", 5.197, 6.298, 15.729], ["Zr", 3.425, 13.263, 15.629], ["Al", 3.347, 16.199, 16.998], ["Al", 2.668, 5.099, 17.09], ["Al", 3.2, 10.544, 17.068], ["Al", 2.673, 2.507, 17.1], ["Al", 2.699, 7.722, 17.051], ["Al", 0.729, 11.917, 16.928], ["Zr", 5.38, 3.805, 17.813], ["Zr", 5.614, 9.162, 17.626], ["Zr", 0.646, 14.776, 17.513], ["Zr", 4.068, 1.057, 19.376], ["Zr", 4.215, 6.458, 19.381], ["Zr", 4.557, 11.934, 19.394], ["Zr", 1.251, 1.064, 19.375], ["Zr", 1.396, 6.487, 19.418], ["Zr", 1.771, 11.935, 19.488], ["Al", 2.712, 3.775, 19.415], ["Al", 2.958, 9.185, 19.347], ["Al", 3.272, 14.641, 19.215], ["Zr", 5.433, 3.759, 20.93], ["Zr", 5.672, 9.206, 20.901], ["Zr", 5.947, 14.68, 20.85], ["Al", 2.696, 2.384, 21.722], ["Al", 2.921, 7.842, 21.713], ["Al", 3.189, 13.323, 21.701], ["Al", 2.806, 5.124, 21.73], ["Al", 3.064, 10.562, 21.725], ["Al", 3.29, 16.022, 21.668]]}, "run_times": ["r²SCAN relaxation of a bulk crystal, in our DFT code (2 atoms): 7 s on 8 vCPUs (AMD EPYC).", "r²SCAN relaxation of a bulk crystal, in our DFT code (7 atoms): 24 s on 16 vCPUs (Intel Xeon).", "r²SCAN relaxation of the bulk crystals on their common plane lattice, in our DFT code (7 atoms): 43 s on 16 vCPUs (AMD EPYC).", "search for the stack's forms with the learned potentials PET-MAD-XS and PET-MAD, 4 runs (121 to 122 atoms): 590 to 1,433 s each on 16 vCPUs (AMD EPYC, Intel Xeon).", "r²SCAN relaxation of the stack, in our DFT code, 4 runs (120 to 122 atoms): 383 to 660 s each on 16 vCPUs (AMD EPYC, Intel Xeon).", "r²SCAN single point of a strained bulk crystal, in our DFT code (2 atoms): 95 s on 16 vCPUs (Intel Xeon).", "r²SCAN single point, in our DFT code, 2 runs (121 atoms): 87 to 125 s each on one H100.", "r²SCAN relaxation of the stack, in our DFT code (121 atoms): 29 s on one H100.", "r²SCAN relaxation of one of the parted halves, in our DFT code, 3 runs (54 to 70 atoms): 73 to 294 s each on 16 vCPUs (AMD EPYC, Intel Xeon).", "r²SCAN single point, in our DFT code, 3 runs (54 to 70 atoms): 883 to 2,713 s each on 16 vCPUs (AMD EPYC, Intel Xeon).", "PBEsol relaxation of a bulk crystal, in our DFT code (2 atoms): 10 s on 8 vCPUs (AMD EPYC).", "PBEsol relaxation of a bulk crystal, in our DFT code (7 atoms): 34 s on 16 vCPUs (Intel Xeon).", "PBEsol single point, in our DFT code, 2 runs (54 to 70 atoms): 392 to 791 s each on 16 vCPUs (AMD EPYC, Intel Xeon).", "RPBE relaxation of a bulk crystal, in our DFT code (2 atoms): 7 s on 8 vCPUs (AMD EPYC).", "RPBE relaxation of a bulk crystal, in our DFT code (7 atoms): 12 s on 16 vCPUs (AMD EPYC).", "RPBE single point, in our DFT code, 2 runs (54 to 70 atoms): 553 to 1,941 s each on 16 vCPUs (AMD EPYC, Intel Xeon).", "PBEsol single point, in our DFT code (121 atoms): 80 s on one H100.", "RPBE single point, in our DFT code (121 atoms): 284 s on one H100.", "PBEsol single point of a strained bulk crystal, in our DFT code (2 atoms): 34 s on 16 vCPUs (AMD EPYC).", "RPBE single point of a strained bulk crystal, in our DFT code (2 atoms): 64 s on 16 vCPUs (Intel Xeon).", "r²SCAN transmission in our DFT code (245 atoms): 181 s on one H100.", "PBEsol transmission in our DFT code (245 atoms): 149 s on one H100.", "LAK transmission in our DFT code (245 atoms): 230 s on one H100."]}